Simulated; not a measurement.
{"formula": "Sr5Si2As6", "space_group": "Pbam", "property": "relaxed structure and formation energy", "method": {"name": "r²SCAN+rVV10", "program": "dft"}, "notes": ["A learned potential took the relaxation's first steps, and DFT finished it. No distortion of lower symmetry was looked for, except any that an order of spins or orbitals brings, so the crystal may be unstable against one.", "The hull is built from a list of measured and predicted phases of these elements, in the same method. Most of those were relaxed by a learned potential and then loosely by DFT, which in a few left the potential's cell as it was.", "A label such as Sr1 counts that element's sites, in the structure's order.", "Our list of phases has no other structure of this formula, so none was compared."], "caution": "Some of these results are doubtful; see the notes after them.", "structure": {"cell": {"a": 12.245, "b": 13.937, "c": 4.076}, "sites": [["Sr", "2a", 0, 0, 0], ["Sr", "4g", 0.1207, 0.2369, 0], ["Sr", "4g", 0.125, 0.5703, 0], ["Si", "4h", 0.2212, 0.9009, 0.5], ["As", "4g", 0.143, 0.8161, 0], ["As", "4h", 0.0866, 0.3958, 0.5], ["As", "4h", 0.1766, 0.0677, 0.5]], "relaxed_in": "r²SCAN+rVV10", "before_relaxation": {"source": "a guess, made by putting other elements into another crystal's structure, and relaxing or resizing it with learned potentials", "space_group": "Pbam", "cell": {"a": 12.323, "b": 13.971, "c": 4.12}, "sites": [["Sr", "2a", 0, 0, 0], ["Sr", "4g", 0.1207, 0.236, 0], ["Sr", "4g", 0.1244, 0.5702, 0], ["Si", "4h", 0.2198, 0.8993, 0.5], ["As", "4g", 0.1434, 0.8163, 0], ["As", "4h", 0.0884, 0.3944, 0.5], ["As", "4h", 0.1771, 0.0664, 0.5]]}}, "values": {"formation_energy_eV_per_atom": -1.06, "energy_above_hull_meV_per_atom": 49, "cohesive_energy_eV_per_atom": 3.96, "band_gap_eV": 0.27, "gap_is_direct": false, "least_direct_gap_eV": 0.31, "density_g_per_cm3": 4.51, "volume_Å3_per_atom": 26.75, "magnetic_order": "none", "dimensions_of_bonding": 3, "is_polar": false, "nearest_neighbours_Å": {"Si–As": 2.35, "Sr–As": 3.04}, "neighbours": {"Sr1": "6 As (2 at 3.10 and 4 at 3.12 Å) [SrAs₆ octahedron, angles 82 to 98°]", "Sr2": "6 As at 3.04 to 3.31 Å [SrAs₆ octahedron, angles 79 to 98°]", "Sr3": "7 As at 3.17 to 3.43 Å", "Si": "4 As (1 at 2.35, 1 at 2.39 and 2 at 2.54 Å) [SiAs₄ tetrahedron, angles 105 to 111°]", "As1": "2 Si at 2.54 Å (107° apart) and 4 Sr (2 at 3.10, 1 at 3.31 and 1 at 3.43 Å)", "As2 and As3": "1 Si at 2.35 to 2.39 Å and 6 Sr at 3.04 to 3.33 Å"}, "shortest_distances_of_other_pairs_Å": {"Sr–Sr": 3.62, "Sr–Si": 3.62}, "lowest_mixture_of_other_formulas": [{"formula": "Sr4SiAs4", "space_group": "P-43n", "share_of_atoms": 0.503, "formation_energy_eV_per_atom": -1.236, "structure_is_from": "the Materials Project"}, {"formula": "Sr3Si2As4", "space_group": "C2/c", "share_of_atoms": 0.441, "formation_energy_eV_per_atom": -1.009, "structure_is_from": "the Materials Project"}, {"formula": "SrAs3", "space_group": "C2/m", "share_of_atoms": 0.056, "formation_energy_eV_per_atom": -0.746, "structure_is_from": "the Materials Project"}], "energy_above_that_mixture_meV_per_atom": 49}, "notes_on_the_results": {"notes": ["With a gap as narrow as this crystal's, r²SCAN+rVV10 can put the wrong valley lowest, as it does in Ge.", "Through its 6 As, Sr1 shares faces with 2 Sr, edges with 4 Sr and 4 Si, and corners with 12 Sr (Sr–As–Sr 119 to 163°). Through its 6 As, Sr2 shares faces with 3 Sr, edges with 3 Sr and 2 Si, and corners with 11 Sr (Sr–As–Sr 119 to 163°) and 4 Si. Through its 7 As, Sr3 shares faces with 5 Sr, edges with 4 Sr and 2 Si, and corners with 9 Sr and 4 Si. Through its 4 As, Si shares edges with 6 Sr, and corners with 8 Sr and 2 Si (Si–As–Si 107°).", "The formation energy is relative to fcc Sr (ferromagnetic in r²SCAN+rVV10, unlike the real metal; the moments lower that metal by about 8 meV per Sr atom), diamond Si and grey As.", "The relaxed crystal is itself among the listed phases, one built by analogy with a form of Sr₅Sn₂As₆.", "No moments survive from a start with parallel spins.", "The band gap is indirect, from a point near k = (0.22, 0.33, 0) to Γ. At their nearest, the two edges' k-points lie 0.19 Å⁻¹ apart. The least direct gap lies at Γ. Here k is in the reciprocal axes of the conventional cell.", "In r²SCAN+rVV10, a gap as narrow as this crystal's is often half the real one, or less."], "on_the_method": {"known_error": "On compounds with a large volume per atom in our tests, it missed measured formation enthalpies by 0.06 eV per atom and volumes by 1.7% on average. Its competing phases and elements may have used any of our builds. Put on one zero, their energies agreed within 0.13 meV per atom in nine of ten, but about one magnetic run in fifty ended in another state."}}, "run_times": {"relaxation_and_ground_state": ["The learned potential PET-MAD, first guess at the structure, which DFT may not use (26 atoms): 12 s on 4 vCPUs (AMD EPYC).", "r²SCAN+rVV10 single point, 2 runs (26 atoms): 12 s (20 k-points, light settings) and 38 s (12 k-points, spin-polarised) on 4 vCPUs (AMD EPYC).", "r²SCAN+rVV10 single point, 2 runs (26 atoms): 7 s (20 k-points, spin-polarised, light settings) and 13 s (81 k-points) on 16 vCPUs (AMD EPYC).", "r²SCAN+rVV10 relaxation (26 atoms, 32 k-points, 5 steps): 17 s on 16 vCPUs (AMD EPYC).", "r²SCAN+rVV10 single point with band energies, 2 runs (26 atoms, 40 k-points): 11 s (bands at 18 k-points) and 47 s (bands at 75 k-points) on 16 vCPUs (AMD EPYC).", "Together these used 29 vCPU-minutes."]}}